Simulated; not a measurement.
{"formula": "Ca2Sb2O7", "space_group": "Imma", "property": "surface energy and band edges", "of": {"face": "(0 1 1)", "terminations": ["half a plane of O, with O at 0.27 Å beneath it as cut", "half a plane of O, with O at 1.34 Å beneath it as cut"]}, "method": {"name": "r²SCAN on a slab", "program": "dft"}, "notes": ["The cut leaves half of one plane on each side, and a face that ends in a whole plane can have very different values.", "The cut breaks 16.2 Ca–O (2.24 to 2.80 Å) and 5.4 Sb–O (1.96 to 2.00 Å) bonds per nm², for the two new faces together.", "The slab's two sides differ, so its energy and stress are their means, and any pair of numbers is in the order of the terminations.", "The slab is bare and stoichiometric. A learned potential (PET-OMat) chose its cut.", "The values leave out spin–orbit coupling.", "The remaining notes are on the crystal's structure and ground state.", "The gap in r²SCAN is typically 20 to 30% too narrow, by our tests."], "caution": "Some of these results are doubtful; see the notes after them.", "structure": {"cell": {"a": 7.314, "b": 10.228, "c": 7.479}, "sites": [["Ca", "4a", 0, 0, 0], ["Ca", "4c", 0.25, 0.25, 0.25], ["Sb", "4b", 0, 0, 0.5], ["Sb", "4d", 0.25, 0.25, 0.75], ["O", "4e", 0, 0.25, 0.8472], ["O", "8h", 0, 0.0938, 0.2713], ["O", "16j", 0.2086, 0.1182, 0.5634]], "relaxed_in": "r²SCAN", "starting_structure": "a calculated one from the Materials Project", "slab": {"atoms": 132, "thickness_A": 18.1, "surface_cell": {"a": 7.32, "b": 12.67, "gamma": 90.0}}}, "values": {"mean_surface_energy_J_per_m2": null, "ionisation_energy_eV": null, "electron_affinity_eV": null}, "ground_state": {"method": "r²SCAN", "program": "dft", "energy_above_hull_meV_per_atom": 0, "magnetic_order": "none"}, "notes_on_the_results": {"notes": ["As cut, the slab has an electric field inside, from a polar cut or from charge that passes between its sides, and it wasn't relaxed. Another termination of this face needn't have one. Such a field tilts a slab's levels, and makes its energy depend on its thickness. So its figures are unreliable, and none is given as a value.", "The remaining notes are on the crystal's structure and ground state.", "Only estimates put some other structures of this formula higher, so one may still be lower. They rest partly on a stored DFT result in the DFT code's r²SCAN+rVV10, shifted by a fit to the scale of the DFT code's r²SCAN, and partly on structures that a learned potential relaxed, and DFT didn't."], "on_the_method": {"known_error": "None applies, since it gives no value."}}, "run_times": {"this_property": ["The learned potential PET-OMat, first guess at the structure, which DFT may not use (22 atoms): 12 s on 4 vCPUs (AMD EPYC).", "The learned potential PET-OMat, screening and relaxations of candidate slabs, 4 runs (at most 128 atoms): from 2.4 min (1 face) to 6.3 min (12 faces) on 16 vCPUs, summing to 15 min.", "r²SCAN single point, 26 runs: from 11 s (44 atoms, 24 k-points) to 10 min (132 atoms, 40 k-points, cell with vacuum) on 16 vCPUs (AMD EPYC), summing to 58 min.", "r²SCAN single point, 4 runs: from 13 s (22 atoms, 36 k-points) to 30 s (44 atoms, 20 k-points) on 4 vCPUs (AMD EPYC), summing to 77 s.", "r²SCAN single point, 3 runs: from 19 s (22 atoms, 108 k-points) to 1.8 min (22 atoms, 704 k-points) on 4 vCPUs, summing to 3.2 min.", "r²SCAN single point (88 atoms, 6 k-points, cell with vacuum): 39 s on 16 vCPUs (AMD EPYC).", "r²SCAN relaxation in a fixed cell (88 atoms, 6 k-points, cell with vacuum, 7 steps): 6 s on one H100 GPU.", "r²SCAN relaxation in a fixed cell, 5 runs (cell with vacuum): from 50 s (66 atoms, 6 k-points, 9 steps) to 3.1 min (132 atoms, 6 k-points, 9 steps) on 16 vCPUs (AMD EPYC), summing to 8.8 min.", "r²SCAN single point with band energies (132 atoms, 6 k-points, bands at 17 k-points, cell with vacuum): 4.2 min on 16 vCPUs (AMD EPYC).", "r²SCAN single point with band energies, 2 runs (22 atoms, bands at 1 k-point): 9 s (3×3×3 k-mesh) and 12 s (45 k-points) on 4 vCPUs (AMD EPYC).", "HSE06 single point with band energies (22 atoms, 45 k-points, bands at 2 k-points): 33 s on 16 vCPUs (AMD EPYC).", "HSE06 single point, 2 runs (cell with vacuum): 85 s (88 atoms, 2 k-points) and 2.9 min (66 atoms, 6 k-points) on 16 vCPUs (AMD EPYC).", "Together these used 25 vCPU-hours and 6 s of an H100.", "These runs were for 8 cuts of its faces together."]}}